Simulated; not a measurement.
{"formula": "Sc5CuAu4", "space_group": "P4/mmm", "property": "electric field gradients and quadrupole couplings", "method": {"name": "r²SCAN", "program": "dft", "known_error": "In our tests on 74 crystals, 83 quadrupole couplings of various elements lay typically 10% from the measured ones, and within 25% four times in five, though small ones can be far off."}, "notes": ["Spin–orbit coupling is left out, which can move the gradients at and beside Au. In our tests it moved some heavy elements' by next to nothing, and Bi's in Bi₂Se₃ by over half."], "caution": "Some of these results are doubtful; see the notes after them.", "structure": {"cell": {"a": 3.353, "c": 16.821}, "sites": [["Sc", "1a", 0, 0, 0], ["Sc", "2g", 0, 0, 0.2035], ["Sc", "2g", 0, 0, 0.4067], ["Cu", "1d", 0.5, 0.5, 0.5], ["Au", "2h", 0.5, 0.5, 0.1029], ["Au", "2h", 0.5, 0.5, 0.3057]], "relaxed_in": "r²SCAN", "starting_structure": "a calculated one from the Alexandria database"}, "values": {"sites": null}, "ground_state": {"method": "r²SCAN", "program": "dft", "energy_above_hull_meV_per_atom": 8, "magnetic_order": "none"}, "notes_on_the_results": {"notes": ["The gradients are for atoms at rest. Vzz is the tensor's principal value of largest size, in 10²¹ V/m², and η its asymmetry. C_Q is the size of eQVzz/h, for ¹⁹⁷Au, which has spin 3/2 and Q = +547 mb (Stone, IAEA, INDC(NDS)-0833, 2021). A site's number counts its element's sites in the structure's order. None is given as a value, since a gradient at Au didn't settle.", "The gradient at Au1 didn't settle, since its Vzz of about −0.36 changes by 0.09 on a coarser mesh of k-points.", "At Au2, Vzz = −5.50 along c and η = 0, so ¹⁹⁷Au has C_Q = 72.8 MHz and its NQR line at 36.4 MHz.", "By Löwdin's projections, Au2's d orbitals hold 9.60 electrons, and dxy + dx²−y² − (dxz + dyz)/2 − dz² is +0.01, with z along the axis of Vzz. These counts move charge from anions to cations, so they compare only between sites with like neighbours, and to about 0.03 electron. A positive imbalance makes Vzz more positive, but uneven p orbitals, which aren't counted, often outweigh it.", "Vzz at other sites: Sc1 −0.08, Sc2 +0.17, Sc3 +0.08, Cu +1.25.", "At another element's site that isn't called unsure, a coarser mesh of k-points may change the gradient by up to a quarter, or by 0.04 × 10²¹ V/m² where it is small."]}, "run_times": {"this_property": ["r²SCAN single point with electric field gradients (10 atoms, 2,166 k-points, 800 eV cutoff): 51 s on 16 vCPUs (AMD EPYC).", "r²SCAN single point with electric field gradients (10 atoms, 968 k-points, 800 eV cutoff): 92 s on 4 vCPUs (AMD EPYC).", "r²SCAN single point (10 atoms, 484 k-points): 38 s on 4 vCPUs (AMD EPYC).", "Together these used 22 vCPU-minutes."]}}